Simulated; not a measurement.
{"material": "amorphous Zr₀.₈La₀.₂O₁.₆₃N₀.₁₈ on GaN", "family": "amorphous insulators on GaN and silicon carbide", "design": {"channel": "GaN", "host": "Zr", "guest": "La", "share": 0.2, "nitrogen": 0.1}, "what": "one cell of amorphous Zr₀.₈La₀.₂O₁.₆₃N₀.₁₈", "formula": "La7Zr28N7O56", "method": "Quenched from the melt with the learned potential PET-MAD, which also gave the vibrations, and relaxed with its cell in r²SCAN (our DFT code). The gap with vibrations is from one snapshot, so its difference from the gap at rest is noisy. A gap is at Γ. It passes over one filled level for every 20 anions, and up to as many empty ones that are spread over fewer than ten atoms. The optical permittivity is from r²SCAN in VASP.", "check_against_measurements": {"summary": "Barriers for holes were compared with 18 photoemission values from three groups, mostly of simple oxides on GaN. A change of insulator within one group's values was 0.63 eV off, against 1.03 eV for predicting no change, but among the metal oxides alone it was hardly better than predicting no change. Barriers for electrons failed the same check (1.6 eV off, no better than no change), and oxynitrides, the interface's own dipole and the other properties are unchecked.", "properties": {"barrier for holes": {"bar": "missed, with an error in a change of 0.63 eV, where 0.5 was allowed and predicting no change gives 1.03", "least_change_taken_as_resolved": "0.65 eV"}}, "failed": {"barrier for electrons": "an error in a change of 1.63 eV, against a bar of 0.50 and 1.60 for predicting no change"}}, "known_limit": "Against 12 measured cases on GaN and SiC, ten of this method's conduction edges were within about 0.8 eV, as often high as low. MgO's was about 3 eV too low, and that of an oxide of Al and Ti 1.5 eV too high. So a change in the barrier for electrons between insulators was no better than predicting none.", "caveats": ["By our own rule, a cell is partly crystallised if its cations' strongest Bragg peak is over half a perfect crystal's. Glassy ones have 0.15 to 0.4 of it, and some lie between.", "The hybrid's gaps of these glasses can miss those of real films by about 2 eV either way. Silica's is 9.9 eV against a measured 8.9 (Afanas'ev and Stesmans, 2000), and MgO's barriers on GaN are 2.3 eV for holes and 0.1 for electrons, against a measured 1.2 and 2.8 (Supardan and colleagues, 2019)."], "quench_ps": 13.8, "partly_crystallised": false, "density_g_cm3": 5.525, "optical_permittivity_zz": 4.739, "gap_ev": {"r2scan": 3.26, "hse06": 4.127, "dielectric_dependent_pbe0": 4.564, "dielectric_dependent_pbe0_with_vibrations": 4.182}, "cations": {"La": {"anions_around": 7.286, "median_bond_angstrom": 2.496}, "Zr": {"anions_around": 6.107, "median_bond_angstrom": 2.134}}, "largest_force_left_ev_angstrom": 0.092, "structure_from_learned_potential": {"lattice_angstrom": [[11.186, 0.0, 0.0], [0.0, 11.186, 0.0], [0.0, 0.0, 11.186]], "sites_fractional": [["O", 0.4411, 0.9987, 0.3738], ["Zr", 0.3052, 0.5965, 0.1383], ["N", 0.8745, 0.2543, 0.7009], ["O", 0.7899, 0.1644, 0.0665], ["Zr", 0.505, 0.4077, 0.9334], ["Zr", 0.9112, 0.8323, 0.9913], ["N", 0.2601, 0.5497, 0.3151], ["Zr", 0.0594, 0.3197, 0.7094], ["O", 0.7653, 0.9141, 0.0486], ["O", 0.8107, 0.3529, 0.4907], ["Zr", 0.64, 0.0767, 0.0523], ["O", 0.5882, 0.2988, 0.5908], ["O", 0.4992, 0.8468, 0.8389], ["O", 0.7762, 0.7737, 0.5346], ["O", 0.5397, 0.2476, 0.0267], ["Zr", 0.0494, 0.5954, 0.7862], ["Zr", 0.8533, 0.8392, 0.6842], ["Zr", 0.7435, 0.3822, 0.6799], ["O", 0.1314, 0.5297, 0.0886], ["Zr", 0.5486, 0.7216, 0.9592], ["O", 0.2996, 0.2, 0.4663], ["O", 0.6022, 0.4967, 0.4013], ["Zr", 0.2676, 0.0374, 0.405], ["La", 0.3753, 0.2023, 0.1581], ["N", 0.2549, 0.9999, 0.2114], ["O", 0.634, 0.986, 0.2183], ["O", 0.2723, 0.2204, 0.9734], ["O", 0.4599, 0.0114, 0.0714], ["O", 0.4609, 0.5938, 0.8786], ["Zr", 0.1992, 0.7194, 0.3762], ["O", 0.9584, 0.6605, 0.9342], ["O", 0.9278, 0.9194, 0.8349], ["La", 0.1539, 0.3478, 0.3882], ["N", 0.9921, 0.7309, 0.6624], ["N", 0.7354, 0.1369, 0.4166], ["N", 0.859, 0.9972, 0.5903], ["O", 0.0785, 0.1477, 0.7999], ["O", 0.2042, 0.69, 0.792], ["O", 0.4701, 0.3094, 0.3316], ["Zr", 0.4685, 0.8966, 0.2153], ["Zr", 0.157, 0.3626, 0.0167], ["Zr", 0.0205, 0.9694, 0.2806], ["La", 0.9269, 0.5689, 0.504], ["O", 0.669, 0.0578, 0.8675], ["O", 0.0231, 0.6796, 0.3596], ["O", 0.4193, 0.119, 0.7427], ["Zr", 0.4371, 0.8421, 0.4975], ["O", 0.624, 0.5379, 0.0268], ["Zr", 0.7406, 0.8238, 0.2188], ["Zr", 0.2217, 0.8927, 0.0715], ["O", 0.9977, 0.2858, 0.008], ["O", 0.9835, 0.4552, 0.3053], ["O", 0.7331, 0.5494, 0.603], ["O", 0.5812, 0.9406, 0.5952], ["O", 0.8447, 0.5108, 0.1047], ["O", 0.851, 0.916, 0.3315], ["O", 0.7497, 0.6475, 0.3097], ["Zr", 0.6525, 0.6562, 0.4802], ["La", 0.3542, 0.5757, 0.6999], ["O", 0.478, 0.5526, 0.2104], ["O", 0.23, 0.9549, 0.8919], ["O", 0.1313, 0.9046, 0.4129], ["La", 0.9014, 0.279, 0.1943], ["O", 0.0776, 0.4886, 0.6204], ["O", 0.316, 0.9574, 0.5695], ["O", 0.7267, 0.7121, 0.8939], ["O", 0.1334, 0.4359, 0.8451], ["La", 0.1622, 0.8588, 0.6839], ["Zr", 0.3985, 0.2741, 0.6187], ["O", 0.3554, 0.4326, 0.5361], ["O", 0.3677, 0.7852, 0.3343], ["O", 0.0358, 0.9349, 0.083], ["O", 0.6019, 0.821, 0.3826], ["O", 0.37, 0.7678, 0.0719], ["Zr", 0.6529, 0.2945, 0.4116], ["O", 0.1644, 0.7397, 0.1771], ["Zr", 0.8938, 0.1746, 0.5203], ["O", 0.8932, 0.746, 0.153], ["Zr", 0.2517, 0.126, 0.832], ["O", 0.2407, 0.2631, 0.7008], ["O", 0.2691, 0.7286, 0.5456], ["O", 0.5886, 0.7619, 0.1375], ["O", 0.0572, 0.2548, 0.5426], ["O", 0.4978, 0.6813, 0.5654], ["Zr", 0.4246, 0.4753, 0.3693], ["Zr", 0.7931, 0.5456, 0.9294], ["Zr", 0.7234, 0.9631, 0.4642], ["Zr", 0.5438, 0.9942, 0.7612], ["O", 0.7071, 0.3551, 0.2434], ["La", 0.8872, 0.1317, 0.8778], ["O", 0.4356, 0.3821, 0.7711], ["O", 0.3489, 0.4418, 0.0388], ["O", 0.1916, 0.2988, 0.191], ["O", 0.6792, 0.4095, 0.8495], ["Zr", 0.6663, 0.5227, 0.2063], ["O", 0.8878, 0.4891, 0.7812], ["Zr", 0.9984, 0.5991, 0.193], ["N", 0.0088, 0.1339, 0.3349]]}, "structure_after_r2scan": {"lattice_angstrom": [[11.604, 0.255, -0.209], [0.255, 11.004, 0.134], [-0.209, 0.134, 10.651]], "sites_fractional": [["O", 0.4306, 0.9669, 0.424], ["Zr", 0.3054, 0.5819, 0.1146], ["N", 0.8941, 0.2596, 0.7025], ["O", 0.791, 0.1583, 0.056], ["Zr", 0.5088, 0.4134, 0.9394], ["Zr", 0.906, 0.8306, 0.9922], ["N", 0.2642, 0.5524, 0.3065], ["Zr", 0.0764, 0.3018, 0.6987], ["O", 0.7649, 0.9146, 0.0586], ["O", 0.8091, 0.3669, 0.4878], ["Zr", 0.6446, 0.0787, 0.0292], ["O", 0.5975, 0.3204, 0.6032], ["O", 0.4534, 0.7998, 0.7647], ["O", 0.7896, 0.7766, 0.5218], ["O", 0.5416, 0.2395, 0.0133], ["Zr", 0.0442, 0.5783, 0.8022], ["Zr", 0.8473, 0.8282, 0.6932], ["Zr", 0.7548, 0.3862, 0.6885], ["O", 0.1398, 0.5118, 0.0788], ["Zr", 0.4984, 0.7455, 0.9623], ["O", 0.3146, 0.1987, 0.4533], ["O", 0.6068, 0.5256, 0.3938], ["Zr", 0.2667, 0.0364, 0.4096], ["La", 0.4058, 0.2152, 0.1842], ["N", 0.3041, 0.9955, 0.2116], ["O", 0.5564, 0.0316, 0.1873], ["O", 0.2826, 0.1884, 0.9764], ["O", 0.5288, 0.9347, 0.9503], ["O", 0.4032, 0.594, 0.9293], ["Zr", 0.2006, 0.7231, 0.366], ["O", 0.9627, 0.6517, 0.9664], ["O", 0.956, 0.913, 0.8343], ["La", 0.1688, 0.3656, 0.394], ["N", 0.9825, 0.7162, 0.6717], ["N", 0.7189, 0.1509, 0.4239], ["N", 0.8558, 0.0018, 0.5934], ["O", 0.1036, 0.128, 0.788], ["O", 0.1817, 0.6822, 0.8215], ["O", 0.4712, 0.3389, 0.3754], ["Zr", 0.4626, 0.8835, 0.243], ["Zr", 0.167, 0.33, 0.0266], ["Zr", 0.9853, 0.9731, 0.2754], ["La", 0.9217, 0.5772, 0.4964], ["O", 0.691, 0.0592, 0.8383], ["O", 0.0406, 0.6693, 0.3576], ["O", 0.4438, 0.1132, 0.7255], ["Zr", 0.4121, 0.8291, 0.5586], ["O", 0.6126, 0.5817, 0.9966], ["Zr", 0.7423, 0.816, 0.2252], ["Zr", 0.2152, 0.904, 0.0769], ["O", 0.008, 0.2705, 0.0183], ["O", 0.9911, 0.4529, 0.2865], ["O", 0.7348, 0.5645, 0.6182], ["O", 0.5969, 0.8932, 0.6068], ["O", 0.8242, 0.5293, 0.1033], ["O", 0.8206, 0.941, 0.3233], ["O", 0.7585, 0.6469, 0.3152], ["Zr", 0.6499, 0.6747, 0.4924], ["La", 0.3284, 0.5745, 0.7188], ["O", 0.4713, 0.5534, 0.2003], ["O", 0.2438, 0.9415, 0.8946], ["O", 0.1311, 0.9126, 0.3801], ["La", 0.8792, 0.2937, 0.1866], ["O", 0.0727, 0.4819, 0.6204], ["O", 0.2809, 0.9636, 0.5955], ["O", 0.7718, 0.752, 0.8598], ["O", 0.1408, 0.4149, 0.8458], ["La", 0.1343, 0.8619, 0.7088], ["Zr", 0.4164, 0.2827, 0.6026], ["O", 0.3392, 0.4444, 0.5396], ["O", 0.3861, 0.7534, 0.3635], ["O", 0.0346, 0.9534, 0.0849], ["O", 0.6162, 0.8379, 0.3658], ["O", 0.37, 0.7813, 0.0842], ["Zr", 0.6484, 0.3201, 0.4131], ["O", 0.1683, 0.738, 0.1596], ["Zr", 0.8904, 0.1761, 0.5131], ["O", 0.9112, 0.765, 0.1747], ["Zr", 0.2776, 0.1125, 0.8147], ["O", 0.2603, 0.2596, 0.6895], ["O", 0.2547, 0.7291, 0.5585], ["O", 0.5895, 0.7636, 0.1404], ["O", 0.063, 0.24, 0.5257], ["O", 0.4855, 0.6478, 0.5567], ["Zr", 0.4253, 0.5313, 0.3951], ["Zr", 0.7819, 0.5679, 0.9208], ["Zr", 0.7145, 0.974, 0.4734], ["Zr", 0.556, 0.9761, 0.7702], ["O", 0.6791, 0.3699, 0.2233], ["La", 0.9093, 0.1256, 0.8786], ["O", 0.4408, 0.389, 0.7753], ["O", 0.3544, 0.4041, 0.0545], ["O", 0.2112, 0.2753, 0.2085], ["O", 0.6814, 0.4155, 0.8587], ["Zr", 0.6516, 0.5475, 0.1984], ["O", 0.8851, 0.4894, 0.7986], ["Zr", 0.0073, 0.5977, 0.1734], ["N", 0.9689, 0.1384, 0.3261]]}, "run_times": ["r²SCAN and HSE06 on the channel's crystal in our DFT code (4 atoms): 11 s on 16 vCPUs (Intel Xeon).", "melt, quench and vibrations of the glass with PET-MAD, 6 runs (98 atoms): 2,996 to 3,980 s each on 4 vCPUs (AMD EPYC).", "r²SCAN relaxation of the glass in our DFT code, 6 runs (98 atoms): 224 to 874 s each on 16 vCPUs (Intel Xeon).", "levels of the glass in our DFT code, once with HSE06 and twice with dielectric-dependent PBE0, 6 runs (98 atoms): 295 to 595 s each on 16 vCPUs (Intel Xeon).", "melt and quench of the insulator on the channel with PET-MAD, 10 runs (275 atoms): 1,145 to 1,849 s each on 16 vCPUs (AMD EPYC).", "r²SCAN relaxation of the stack in our DFT code, 10 runs (365 atoms): 373 to 1,210 s each on 16 vCPUs (Intel Xeon)."]}